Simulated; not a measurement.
{"material": "amorphous Si₀.₉Al₀.₁O₁.₄₂N₀.₃₅ on Si₃Ge", "family": "amorphous insulators on silicon, germanium and other cubic channels", "design": {"channel": "Si3Ge", "host": "Si", "guest": "Al", "share": 0.1, "nitrogen": 0.2}, "what": "one periodic stack of amorphous Si₀.₉Al₀.₁O₁.₄₂N₀.₃₅ and Si₃Ge(001), with two interfaces", "formula": "Al5Ge24N21O82Si109", "method": "A stack is periodic, with two abrupt interfaces on Si₃Ge(001), and has no native oxide, interlayer, hydrogen or fixed charge. The insulator has just enough extra anions to take the electrons of the faces' cut bonds. The channel is an unstrained, ordered cell of eight atoms, and not a random alloy. The insulator was melted and quenched between the faces by the learned potential PET-MAD, with every mass set to 25 u, under restraints that keep the channel whole, its back bonds free of anions, the anions apart and the film unpolarised. Then r²SCAN relaxed it for up to about eight steps at one k-point, with the channel's inner planes held, and lined up the two sides by the potentials at their atoms. The insulator's edges are medians over 6 cells of the glass alone, which PET-MAD quenched and r²SCAN relaxed. They are from PBE0 with 1/ε∞ of exact exchange, in one snapshot of PET-MAD's zero-point and 300 K vibrations. The channel's edges are HSE06's at r²SCAN's lattice, with the valence edge raised as spin–orbit coupling raises r²SCAN's. The code is our DFT code, but for the channel's lattice and spin–orbit shift and the glass's ε∞, which are VASP's.", "check_against_measurements": {"summary": "This method failed its check, against internal photoemission from one group on 12 channels and photoemission from seven groups on silicon. Between channels, a change in the insulator's conduction edge over the channel's valence edge was 0.68 eV off (root mean square), where 0.5 was allowed and predicting no change gives 0.70. A change of insulator was 0.69 eV off for electrons, against 0.64, and 0.87 for holes, against 0.92. Without silica, both were about twice as far off as predicting no change. Against internal photoemission, the conduction edges of insulators other than silica lay 0.5 eV too low on silicon, on average, and 0.5 eV too high on germanium. Barriers for holes were 0.7 eV too high on average, and Al₂O₃'s and HfO₂'s on silicon 0.9 to 2.3 eV too high. Nine of the alloy channels weren't compared, SiGe among them. The channel's gap, which the barrier for electrons subtracts, is unchecked, as are the density, the permittivity and the bonds.", "properties": {}}, "caveats": ["The potential feels no long-range field, and it sets where the ions near the interface end up, and so the interface's dipole. Melting eight pairs again in r²SCAN moved their mean barriers by up to 0.7 eV, and the standard errors leave that out.", "A stack has a gap if r²SCAN gives it over 0.3 eV at its one k-point. The others are averaged in, and the mean is unsound if they are the majority.", "By our own rule, a cell is partly crystallised if its cations' strongest Bragg peak is over half a perfect crystal's. Glassy ones have 0.15 to 0.4 of it, and some lie between.", "The hybrid's gaps of these glasses can miss those of real films by about 2 eV either way. Silica's is 9.9 eV against a measured 8.9 (Afanas'ev and Stesmans, 2000)."], "against_photoemission": "This very pair wasn't compared. In the check's SiO₂ on Si, the insulator's conduction edge over the channel's valence edge is 0.11 eV below the median of 3 series of measurements (whose values span 0.2 eV), and the barrier for holes is 1.13 eV above the median of 5 series of measurements (whose values span 0.5 eV). Nitrogen moves the valence edge, and this design may miss by another amount.", "this_stack": {"electron_barrier_ev": null, "hole_barrier_ev": null, "r2scan_gap_at_one_k_point_ev": 0.181}, "mean_of_all_stacks": {"electron_barrier_ev": null, "hole_barrier_ev": null, "percent_with_a_gap": 40.0}, "partly_crystallised": false, "strongest_bragg_peak_of_the_cations": 0.179, "mean_atom_of_the_channel_faces": {"bonds_to_insulator_anions": 2.062, "bonds_to_insulator_cations": 0.0, "bonds_along_the_face": 0.0, "share_with_under_four_bonds": 0.062}, "largest_force_left_ev_angstrom": 0.106, "quench_ps": 13.8, "structure_from_learned_potential": {"lattice_angstrom": [[10.99, 0.0, 0.0], [0.0, 10.99, 0.0], [0.0, 0.0, 32.309]], "sites_fractional": [["Si", 0.0156, 0.012, 0.4354], ["Si", 0.2227, 0.2235, 0.4287], ["Si", 0.0051, 0.4874, 0.4263], ["Si", 0.2932, 0.7738, 0.4237], ["Si", 0.4753, 0.0002, 0.4202], ["Si", 0.7963, 0.2869, 0.4345], ["Si", 0.5003, 0.5273, 0.4398], ["Si", 0.7188, 0.7279, 0.4221], ["Ge", 0.1285, 0.3691, 0.3826], ["Si", 0.3668, 0.1362, 0.3806], ["Ge", 0.1194, 0.8689, 0.3885], ["Si", 0.3913, 0.6277, 0.381], ["Ge", 0.6207, 0.3795, 0.3943], ["Si", 0.8841, 0.1307, 0.3887], ["Ge", 0.6237, 0.8827, 0.3824], ["Si", 0.8774, 0.6231, 0.3856], ["Si", 0.9995, 0.248, 0.3406], ["Ge", 0.2445, 0.9974, 0.3411], ["Si", 0.9986, 0.7482, 0.3421], ["Ge", 0.2547, 0.5038, 0.3412], ["Si", 0.5038, 0.2564, 0.3429], ["Ge", 0.7568, 0.0094, 0.3423], ["Si", 0.5039, 0.7547, 0.3383], ["Ge", 0.7472, 0.4968, 0.3432], ["Si", 0.1236, 0.1264, 0.2976], ["Si", 0.3764, 0.3736, 0.2976], ["Si", 0.1236, 0.6264, 0.2976], ["Si", 0.3764, 0.8736, 0.2976], ["Si", 0.6236, 0.1264, 0.2976], ["Si", 0.8764, 0.3736, 0.2976], ["Si", 0.6236, 0.6264, 0.2976], ["Si", 0.8764, 0.8736, 0.2976], ["Si", 0.9986, 0.0014, 0.2561], ["Si", 0.2514, 0.2486, 0.2561], ["Si", 0.9986, 0.5014, 0.2561], ["Si", 0.2514, 0.7486, 0.2561], ["Si", 0.4986, 0.0014, 0.2561], ["Si", 0.7514, 0.2486, 0.2561], ["Si", 0.4986, 0.5014, 0.2561], ["Si", 0.7514, 0.7486, 0.2561], ["Ge", 0.1236, 0.3736, 0.2135], ["Si", 0.3764, 0.1264, 0.2135], ["Ge", 0.1236, 0.8736, 0.2135], ["Si", 0.3764, 0.6264, 0.2135], ["Ge", 0.6236, 0.3736, 0.2135], ["Si", 0.8764, 0.1264, 0.2135], ["Ge", 0.6236, 0.8736, 0.2135], ["Si", 0.8764, 0.6264, 0.2135], ["Si", 0.9986, 0.2486, 0.1701], ["Ge", 0.2514, 0.0014, 0.1701], ["Si", 0.9986, 0.7486, 0.1701], ["Ge", 0.2514, 0.5014, 0.1701], ["Si", 0.4986, 0.2486, 0.1701], ["Ge", 0.7514, 0.0014, 0.1701], ["Si", 0.4986, 0.7486, 0.1701], ["Ge", 0.7514, 0.5014, 0.1701], ["Si", 0.1236, 0.1264, 0.1276], ["Si", 0.3764, 0.3736, 0.1276], ["Si", 0.1236, 0.6264, 0.1276], ["Si", 0.3764, 0.8736, 0.1276], ["Si", 0.6236, 0.1264, 0.1276], ["Si", 0.8764, 0.3736, 0.1276], ["Si", 0.6236, 0.6264, 0.1276], ["Si", 0.8764, 0.8736, 0.1276], ["Si", 0.0025, 0.003, 0.086], ["Si", 0.2566, 0.2486, 0.0821], ["Si", 0.0074, 0.4938, 0.0897], ["Si", 0.2539, 0.7467, 0.0859], ["Si", 0.499, 0.0028, 0.0845], ["Si", 0.7565, 0.242, 0.0864], ["Si", 0.5012, 0.4924, 0.0845], ["Si", 0.7511, 0.7517, 0.0885], ["Ge", 0.1272, 0.3829, 0.0425], ["Si", 0.3955, 0.134, 0.0368], ["Ge", 0.1309, 0.8788, 0.0431], ["Si", 0.3679, 0.6159, 0.0434], ["Ge", 0.6441, 0.3733, 0.044], ["Si", 0.8852, 0.1269, 0.0424], ["Ge", 0.6305, 0.8775, 0.0445], ["Si", 0.8873, 0.6267, 0.0543], ["Si", 0.9765, 0.2849, 0.0037], ["Ge", 0.2735, 0.9886, 0.9963], ["Si", 0.995, 0.7467, 0.0096], ["Ge", 0.206, 0.5409, 0.9923], ["Si", 0.5436, 0.2496, 0.9958], ["Ge", 0.7929, 0.9694, 0.9983], ["Si", 0.5309, 0.7115, 0.0124], ["Ge", 0.7768, 0.5173, 0.0031], ["Si", 0.2152, 0.5706, 0.8166], ["Al", 0.6337, 0.0542, 0.7457], ["O", 0.7093, 0.3094, 0.5539], ["O", 0.4028, 0.2839, 0.9092], ["N", 0.8681, 0.8212, 0.989], ["O", 0.0698, 0.5715, 0.8138], ["N", 0.5443, 0.3557, 0.6206], ["Si", 0.5426, 0.832, 0.9317], ["O", 0.1144, 0.2759, 0.55], ["O", 0.3521, 0.4864, 0.4523], ["O", 0.406, 0.222, 0.6714], ["O", 0.266, 0.919, 0.8579], ["Si", 0.5211, 0.207, 0.6384], ["O", 0.8822, 0.3867, 0.9894], ["O", 0.5608, 0.5123, 0.5707], ["Si", 0.2365, 0.9939, 0.7375], ["Al", 0.9286, 0.9531, 0.8985], ["N", 0.3876, 0.7019, 0.7219], ["O", 0.6285, 0.1688, 0.9656], ["Si", 0.9871, 0.9676, 0.6245], ["Si", 0.4947, 0.0563, 0.5108], ["Si", 0.5586, 0.6054, 0.5289], ["O", 0.8013, 0.2973, 0.8345], ["O", 0.9494, 0.3205, 0.6037], ["O", 0.3694, 0.3467, 0.7385], ["Si", 0.8192, 0.9141, 0.693], ["Si", 0.7418, 0.1878, 0.5269], ["O", 0.6263, 0.0959, 0.5313], ["O", 0.0326, 0.0717, 0.9049], ["O", 0.6796, 0.774, 0.9283], ["O", 0.9524, 0.3147, 0.6844], ["Si", 0.0349, 0.8334, 0.7477], ["Si", 0.3538, 0.6373, 0.6753], ["Si", 0.0004, 0.2055, 0.5712], ["N", 0.6535, 0.9763, 0.8721], ["O", 0.2527, 0.264, 0.4752], ["O", 0.7362, 0.7962, 0.7071], ["O", 0.1254, 0.1134, 0.4356], ["Si", 0.7649, 0.3017, 0.8824], ["O", 0.6451, 0.2047, 0.892], ["Si", 0.0212, 0.2568, 0.645], ["O", 0.1461, 0.7408, 0.736], ["O", 0.7762, 0.7806, 0.4646], ["O", 0.4901, 0.5112, 0.9126], ["O", 0.1928, 0.7568, 0.9093], ["Si", 0.1637, 0.4538, 0.8981], ["O", 0.2679, 0.7351, 0.6482], ["Si", 0.4883, 0.2418, 0.8706], ["N", 0.0972, 0.4991, 0.6091], ["O", 0.0996, 0.9677, 0.7552], ["N", 0.9704, 0.5371, 0.7333], ["O", 0.9602, 0.7532, 0.7813], ["O", 0.7595, 0.0323, 0.7147], ["O", 0.0479, 0.22, 0.9656], ["Si", 0.3377, 0.8559, 0.8191], ["Si", 0.2473, 0.5602, 0.4774], ["O", 0.7954, 0.8994, 0.5359], ["O", 0.6044, 0.6418, 0.4342], ["N", 0.0156, 0.9008, 0.5728], ["Si", 0.8061, 0.3871, 0.794], ["Si", 0.4016, 0.4109, 0.9355], ["O", 0.2599, 0.5296, 0.7694], ["O", 0.1485, 0.0655, 0.5399], ["N", 0.9707, 0.9682, 0.4811], ["Si", 0.4677, 0.495, 0.6158], ["O", 0.1051, 0.3172, 0.8944], ["O", 0.6312, 0.6124, 0.0022], ["N", 0.2591, 0.5061, 0.6841], ["O", 0.2467, 0.486, 0.8569], ["O", 0.4706, 0.9072, 0.5127], ["O", 0.2779, 0.1343, 0.7406], ["O", 0.6581, 0.0525, 0.8014], ["O", 0.1353, 0.6851, 0.5638], ["O", 0.2822, 0.9589, 0.9429], ["O", 0.2578, 0.9453, 0.6054], ["Si", 0.0189, 0.2133, 0.9159], ["Si", 0.7501, 0.9536, 0.8298], ["Si", 0.5826, 0.4827, 0.8746], ["O", 0.8763, 0.2542, 0.9095], ["Si", 0.6792, 0.5624, 0.7968], ["O", 0.4411, 0.6903, 0.5382], ["O", 0.6297, 0.6614, 0.7641], ["N", 0.3178, 0.8924, 0.768], ["N", 0.2969, 0.7115, 0.4733], ["Al", 0.2341, 0.1922, 0.5228], ["O", 0.7097, 0.4327, 0.8952], ["O", 0.9225, 0.6648, 0.6029], ["O", 0.9016, 0.392, 0.4459], ["N", 0.2576, 0.4678, 0.942], ["O", 0.8525, 0.9403, 0.6441], ["O", 0.5529, 0.9763, 0.9427], ["O", 0.8247, 0.5966, 0.9559], ["Si", 0.9959, 0.7355, 0.5679], ["Si", 0.5391, 0.0155, 0.8378], ["N", 0.2883, 0.7083, 0.8114], ["N", 0.0879, 0.6624, 0.9767], ["O", 0.0854, 0.896, 0.6525], ["O", 0.7566, 0.2296, 0.479], ["O", 0.4823, 0.8854, 0.8236], ["O", 0.7728, 0.4727, 0.6095], ["O", 0.9246, 0.7091, 0.5245], ["Si", 0.2506, 0.4307, 0.7313], ["O", 0.9447, 0.8718, 0.7122], ["Si", 0.9595, 0.6013, 0.7799], ["O", 0.5191, 0.1531, 0.7381], ["O", 0.6063, 0.5876, 0.8409], ["O", 0.3134, 0.4755, 0.6011], ["Si", 0.9855, 0.3891, 0.7288], ["O", 0.1641, 0.2996, 0.6488], ["O", 0.2396, 0.5123, 0.5258], ["O", 0.8948, 0.3177, 0.7621], ["O", 0.7942, 0.0136, 0.9386], ["O", 0.0597, 0.5575, 0.9026], ["O", 0.4583, 0.3643, 0.9792], ["N", 0.9411, 0.7848, 0.9132], ["O", 0.3849, 0.1333, 0.5307], ["O", 0.4725, 0.7741, 0.9717], ["N", 0.4416, 0.1224, 0.8469], ["O", 0.8837, 0.9691, 0.8469], ["Al", 0.9278, 0.5039, 0.6084], ["Si", 0.6637, 0.4005, 0.5891], ["Si", 0.2783, 0.7261, 0.7576], ["Si", 0.1792, 0.9428, 0.563], ["O", 0.3756, 0.8959, 0.434], ["Si", 0.0656, 0.6929, 0.9232], ["Si", 0.6568, 0.0646, 0.9212], ["O", 0.6835, 0.6813, 0.5317], ["O", 0.4309, 0.8112, 0.8994], ["O", 0.2514, 0.8564, 0.5327], ["Si", 0.3692, 0.7975, 0.5121], ["Si", 0.7913, 0.767, 0.5135], ["O", 0.6641, 0.42, 0.7809], ["Si", 0.2329, 0.8788, 0.6503], ["Si", 0.673, 0.7956, 0.7524], ["O", 0.108, 0.5441, 0.4589], ["O", 0.5162, 0.0768, 0.4611], ["Si", 0.8183, 0.7394, 0.9442], ["O", 0.1288, 0.3494, 0.7364], ["O", 0.5433, 0.5144, 0.4907], ["N", 0.8822, 0.1308, 0.5452], ["Si", 0.3941, 0.2104, 0.7219], ["N", 0.3011, 0.9444, 0.6914], ["O", 0.7396, 0.8453, 0.7947], ["O", 0.5658, 0.9004, 0.7418], ["Al", 0.4214, 0.8641, 0.7214], ["Si", 0.9189, 0.9827, 0.5279], ["N", 0.8328, 0.5419, 0.8053], ["Si", 0.1896, 0.5489, 0.5711], ["O", 0.5276, 0.3675, 0.8489], ["Si", 0.2041, 0.4398, 0.6406], ["Si", 0.2915, 0.8637, 0.9038], ["N", 0.0189, 0.1195, 0.6191], ["N", 0.4776, 0.603, 0.6486]]}, "structure_after_r2scan": {"lattice_angstrom": [[10.99, 0.0, 0.0], [0.0, 10.99, 0.0], [0.0, 0.0, 32.309]], "sites_fractional": [["Si", 0.0124, 0.0088, 0.4338], ["Si", 0.2209, 0.2185, 0.4273], ["Si", 0.0006, 0.4833, 0.425], ["Si", 0.2899, 0.7687, 0.4236], ["Si", 0.4728, 0.9948, 0.419], ["Si", 0.7925, 0.2816, 0.4336], ["Si", 0.4961, 0.5219, 0.4388], ["Si", 0.7147, 0.722, 0.4206], ["Ge", 0.1262, 0.3658, 0.3823], ["Si", 0.3665, 0.1335, 0.3804], ["Ge", 0.1182, 0.8651, 0.387], ["Si", 0.3835, 0.6268, 0.3786], ["Ge", 0.6171, 0.3755, 0.393], ["Si", 0.8796, 0.1278, 0.3872], ["Ge", 0.6234, 0.8807, 0.3823], ["Si", 0.8761, 0.6212, 0.3854], ["Si", 0.9973, 0.2456, 0.3404], ["Ge", 0.244, 0.996, 0.3409], ["Si", 0.9964, 0.7453, 0.3415], ["Ge", 0.2511, 0.4998, 0.3402], ["Si", 0.5013, 0.2535, 0.3422], ["Ge", 0.7548, 0.007, 0.3413], ["Si", 0.5027, 0.7536, 0.3384], ["Ge", 0.7462, 0.4956, 0.3431], ["Si", 0.1236, 0.1264, 0.2976], ["Si", 0.3764, 0.3736, 0.2976], ["Si", 0.1236, 0.6264, 0.2976], ["Si", 0.3764, 0.8736, 0.2976], ["Si", 0.6236, 0.1264, 0.2976], ["Si", 0.8764, 0.3736, 0.2976], ["Si", 0.6236, 0.6264, 0.2976], ["Si", 0.8764, 0.8736, 0.2976], ["Si", 0.9986, 0.0014, 0.2561], ["Si", 0.2514, 0.2486, 0.2561], ["Si", 0.9986, 0.5014, 0.2561], ["Si", 0.2514, 0.7486, 0.2561], ["Si", 0.4986, 0.0014, 0.2561], ["Si", 0.7514, 0.2486, 0.2561], ["Si", 0.4986, 0.5014, 0.2561], ["Si", 0.7514, 0.7486, 0.2561], ["Ge", 0.1236, 0.3736, 0.2135], ["Si", 0.3764, 0.1264, 0.2135], ["Ge", 0.1236, 0.8736, 0.2135], ["Si", 0.3764, 0.6264, 0.2135], ["Ge", 0.6236, 0.3736, 0.2135], ["Si", 0.8764, 0.1264, 0.2135], ["Ge", 0.6236, 0.8736, 0.2135], ["Si", 0.8764, 0.6264, 0.2135], ["Si", 0.9986, 0.2486, 0.1701], ["Ge", 0.2514, 0.0014, 0.1701], ["Si", 0.9986, 0.7486, 0.1701], ["Ge", 0.2514, 0.5014, 0.1701], ["Si", 0.4986, 0.2486, 0.1701], ["Ge", 0.7514, 0.0014, 0.1701], ["Si", 0.4986, 0.7486, 0.1701], ["Ge", 0.7514, 0.5014, 0.1701], ["Si", 0.1236, 0.1264, 0.1276], ["Si", 0.3764, 0.3736, 0.1276], ["Si", 0.1236, 0.6264, 0.1276], ["Si", 0.3764, 0.8736, 0.1276], ["Si", 0.6236, 0.1264, 0.1276], ["Si", 0.8764, 0.3736, 0.1276], ["Si", 0.6236, 0.6264, 0.1276], ["Si", 0.8764, 0.8736, 0.1276], ["Si", 0.0015, 0.004, 0.0855], ["Si", 0.2537, 0.2493, 0.0813], ["Si", 0.0051, 0.4947, 0.0889], ["Si", 0.251, 0.7478, 0.0855], ["Si", 0.4987, 0.0022, 0.0842], ["Si", 0.7524, 0.2443, 0.0858], ["Si", 0.4964, 0.4936, 0.084], ["Si", 0.7508, 0.7527, 0.0883], ["Ge", 0.1194, 0.38, 0.0404], ["Si", 0.3918, 0.1307, 0.0357], ["Ge", 0.1214, 0.873, 0.0422], ["Si", 0.3597, 0.6142, 0.0422], ["Ge", 0.6361, 0.3732, 0.0423], ["Si", 0.8788, 0.1249, 0.0417], ["Ge", 0.6258, 0.8734, 0.0439], ["Si", 0.8796, 0.6228, 0.053], ["Si", 0.9642, 0.2835, 0.0022], ["Ge", 0.2675, 0.9792, 0.9954], ["Si", 0.9854, 0.7425, 0.008], ["Ge", 0.1951, 0.5384, 0.9902], ["Si", 0.5336, 0.2468, 0.9944], ["Ge", 0.785, 0.9659, 0.998], ["Si", 0.5223, 0.71, 0.0118], ["Ge", 0.7664, 0.5179, 0.0016], ["Si", 0.198, 0.569, 0.8159], ["Al", 0.6202, 0.0485, 0.7434], ["O", 0.7029, 0.3036, 0.5518], ["O", 0.3849, 0.2795, 0.9053], ["N", 0.8577, 0.8172, 0.9873], ["O", 0.0537, 0.5703, 0.811], ["N", 0.5369, 0.3452, 0.6189], ["Si", 0.5269, 0.8321, 0.9316], ["O", 0.1073, 0.2714, 0.5478], ["O", 0.3483, 0.481, 0.4503], ["O", 0.3953, 0.228, 0.6718], ["O", 0.2566, 0.9145, 0.8563], ["Si", 0.517, 0.2034, 0.643], ["O", 0.868, 0.3841, 0.9877], ["O", 0.5527, 0.5024, 0.5693], ["Si", 0.2275, 0.9876, 0.7373], ["Al", 0.9127, 0.9488, 0.8968], ["N", 0.3753, 0.6938, 0.72], ["O", 0.6196, 0.1667, 0.964], ["Si", 0.9771, 0.9578, 0.623], ["Si", 0.4891, 0.0477, 0.5101], ["Si", 0.5507, 0.6003, 0.5295], ["O", 0.7839, 0.2919, 0.8317], ["O", 0.9417, 0.312, 0.6014], ["O", 0.3535, 0.3442, 0.74], ["Si", 0.809, 0.9117, 0.6912], ["Si", 0.7362, 0.1808, 0.5257], ["O", 0.6206, 0.0892, 0.5299], ["O", 0.0156, 0.0687, 0.9028], ["O", 0.6642, 0.7746, 0.9283], ["O", 0.9415, 0.31, 0.6818], ["Si", 0.0241, 0.8321, 0.7461], ["Si", 0.3449, 0.6291, 0.6736], ["Si", 0.9958, 0.1967, 0.5693], ["N", 0.6441, 0.977, 0.8699], ["O", 0.2469, 0.2569, 0.4742], ["O", 0.7326, 0.791, 0.7061], ["O", 0.1238, 0.1072, 0.4317], ["Si", 0.7477, 0.2982, 0.8798], ["O", 0.6275, 0.2027, 0.89], ["Si", 0.0103, 0.2482, 0.6433], ["O", 0.1345, 0.739, 0.7339], ["O", 0.7656, 0.7717, 0.4641], ["O", 0.4728, 0.5064, 0.9094], ["O", 0.1761, 0.7515, 0.9055], ["Si", 0.1475, 0.4483, 0.8964], ["O", 0.2605, 0.7265, 0.6458], ["Si", 0.4728, 0.2374, 0.8673], ["N", 0.0903, 0.4904, 0.6075], ["O", 0.0917, 0.9635, 0.7558], ["N", 0.9578, 0.5328, 0.7301], ["O", 0.9432, 0.7489, 0.7768], ["O", 0.7428, 0.0296, 0.7107], ["O", 0.0323, 0.2206, 0.9631], ["Si", 0.328, 0.8502, 0.8177], ["Si", 0.2433, 0.5535, 0.4765], ["O", 0.789, 0.8944, 0.5334], ["O", 0.5984, 0.6341, 0.429], ["N", 0.0078, 0.8926, 0.5704], ["Si", 0.7897, 0.3819, 0.7914], ["Si", 0.3869, 0.4044, 0.9327], ["O", 0.2411, 0.5348, 0.7661], ["O", 0.1391, 0.0611, 0.5401], ["N", 0.9677, 0.9624, 0.4789], ["Si", 0.4586, 0.4834, 0.6147], ["O", 0.0873, 0.3132, 0.8914], ["O", 0.6172, 0.6085, 0.9982], ["N", 0.2493, 0.4973, 0.6822], ["O", 0.2289, 0.4786, 0.8543], ["O", 0.4656, 0.8981, 0.5116], ["O", 0.2658, 0.1291, 0.7387], ["O", 0.6471, 0.0453, 0.7984], ["O", 0.129, 0.6752, 0.5606], ["O", 0.2647, 0.9509, 0.9418], ["O", 0.2491, 0.9356, 0.6042], ["Si", 0.0017, 0.2101, 0.9138], ["Si", 0.7386, 0.9489, 0.8279], ["Si", 0.5658, 0.4787, 0.8716], ["O", 0.8589, 0.2505, 0.9069], ["Si", 0.6637, 0.5572, 0.794], ["O", 0.4314, 0.6827, 0.5388], ["O", 0.6168, 0.6561, 0.7607], ["N", 0.3097, 0.8867, 0.7668], ["N", 0.294, 0.7046, 0.4725], ["Al", 0.2276, 0.1861, 0.5222], ["O", 0.694, 0.4303, 0.8917], ["O", 0.9161, 0.6558, 0.6007], ["O", 0.8969, 0.3869, 0.4441], ["N", 0.243, 0.4611, 0.9397], ["O", 0.8422, 0.9305, 0.6417], ["O", 0.534, 0.9784, 0.9386], ["O", 0.8107, 0.5935, 0.9534], ["Si", 0.9898, 0.7265, 0.566], ["Si", 0.5279, 0.0116, 0.8359], ["N", 0.2762, 0.7029, 0.8102], ["N", 0.0756, 0.6582, 0.974], ["O", 0.0746, 0.8811, 0.6495], ["O", 0.7494, 0.2237, 0.4774], ["O", 0.4728, 0.8793, 0.8227], ["O", 0.7654, 0.465, 0.6077], ["O", 0.917, 0.7015, 0.5227], ["Si", 0.2354, 0.4269, 0.7301], ["O", 0.9378, 0.8843, 0.711], ["Si", 0.9439, 0.597, 0.7767], ["O", 0.5065, 0.1498, 0.7369], ["O", 0.5894, 0.5832, 0.8375], ["O", 0.3059, 0.4621, 0.5994], ["Si", 0.9711, 0.3848, 0.7269], ["O", 0.1541, 0.2889, 0.6467], ["O", 0.2356, 0.5032, 0.5244], ["O", 0.879, 0.3132, 0.7594], ["O", 0.7809, 0.01, 0.9369], ["O", 0.0445, 0.553, 0.9003], ["O", 0.4492, 0.3584, 0.9754], ["N", 0.925, 0.7803, 0.9109], ["O", 0.3769, 0.1228, 0.529], ["O", 0.4597, 0.7825, 0.9733], ["N", 0.4301, 0.1197, 0.8417], ["O", 0.8731, 0.9625, 0.8443], ["Al", 0.9206, 0.4957, 0.608], ["Si", 0.6566, 0.3911, 0.5882], ["Si", 0.265, 0.7104, 0.756], ["Si", 0.1705, 0.936, 0.5622], ["O", 0.3736, 0.8892, 0.4313], ["Si", 0.0496, 0.6884, 0.921], ["Si", 0.6444, 0.0633, 0.9199], ["O", 0.675, 0.6765, 0.5316], ["O", 0.4163, 0.8024, 0.8996], ["O", 0.2428, 0.855, 0.5299], ["Si", 0.3622, 0.7906, 0.5124], ["Si", 0.7835, 0.7601, 0.513], ["O", 0.6483, 0.415, 0.7775], ["Si", 0.2228, 0.8693, 0.6494], ["Si", 0.6632, 0.7905, 0.7505], ["O", 0.1044, 0.5391, 0.4574], ["O", 0.5116, 0.0689, 0.4604], ["Si", 0.8041, 0.7371, 0.9429], ["O", 0.1147, 0.3447, 0.7348], ["O", 0.5387, 0.5159, 0.4892], ["N", 0.8771, 0.1238, 0.5426], ["Si", 0.3811, 0.2092, 0.7224], ["N", 0.2883, 0.937, 0.6903], ["O", 0.7272, 0.8393, 0.793], ["O", 0.5554, 0.8935, 0.7383], ["Al", 0.4084, 0.8555, 0.7205], ["Si", 0.9137, 0.9756, 0.5259], ["N", 0.8173, 0.5368, 0.8016], ["Si", 0.1831, 0.5389, 0.5697], ["O", 0.5117, 0.3636, 0.8457], ["Si", 0.195, 0.429, 0.6394], ["Si", 0.2771, 0.8569, 0.9022], ["N", 0.0089, 0.1102, 0.6173], ["N", 0.4671, 0.5944, 0.6461]]}, "definitions": "The barrier for holes is the channel's valence edge less the insulator's, and that for electrons is the insulator's conduction edge less the channel's. By our own rule, the glass's valence edge passes over one filled level for every 20 anions, which in oxides usually puts it 0.2 to 0.7 eV under the highest, and with nitrogen can put it further. Its conduction edge passes over up to as many empty levels that are spread over fewer than ten atoms.", "notes_on_the_results": {"why_null": "Most of this design's stacks have no gap, so charge can cross their interfaces and pin the line-up. The mean barriers are left null, as are those of each stack with no gap."}, "run_times": ["r²SCAN and HSE06 on the channel's crystal in our DFT code (8 atoms): 120 s on 16 vCPUs (Intel Xeon).", "melt, quench and vibrations of the glass with PET-MAD, 6 runs (119 atoms): 1,418 to 2,712 s each on 4 vCPUs (AMD EPYC, Intel Xeon).", "r²SCAN relaxation of the glass in our DFT code, 6 runs (119 atoms): 96 to 355 s each on 16 vCPUs (AMD EPYC, Intel Xeon).", "levels of the glass in our DFT code, once with HSE06 and twice with dielectric-dependent PBE0, 6 runs (119 atoms): 161 to 348 s each on 16 vCPUs (AMD EPYC, Intel Xeon).", "melt and quench of the insulator on the channel with PET-MAD, 10 runs (241 atoms): 651 to 1,617 s each on 16 vCPUs (AMD EPYC, Intel Xeon).", "r²SCAN relaxation of the stack in our DFT code, 10 runs (241 atoms): 133 to 693 s each on 16 vCPUs (Intel Xeon)."]}